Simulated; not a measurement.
{"formula": "KNa2Ag3P2", "space_group": "R-3m", "property": "electric field gradients and quadrupole couplings", "method": {"name": "r²SCAN", "program": "dft", "known_error": "In our tests on 74 crystals, 83 quadrupole couplings of various elements lay typically 10% from the measured ones, and within 25% four times in five, though small ones can be far off."}, "notes": ["The gradients are for atoms at rest. Vzz is the tensor's principal value of largest size. A coupling is the size of eQVzz/h, for the isotope's tabulated quadrupole moment Q (Stone, IAEA, INDC(NDS)-0833, 2021)."], "structure": {"cell": {"a": 5.671, "c": 19.927}, "sites": [["K", "3a", 0, 0, 0], ["Na", "6c", 0, 0, 0.4057], ["Ag", "9d", 0.5, 0, 0.5], ["P", "6c", 0, 0, 0.2587]], "relaxed_in": "r²SCAN", "starting_structure": "a calculated one, made by putting other elements into a structure from the Materials Project or the Crystallography Open Database and relaxing it with the learned potential PET-OMat"}, "values": {"sites": {"K": {"Vzz_1e21_V_per_m2": -0.25, "asymmetry": 0.0, "isotope": "39K", "quadrupole_coupling_size_MHz": 0.37, "highest_NQR_line_MHz": 0.185}, "Na": {"Vzz_1e21_V_per_m2": -0.194, "asymmetry": 0.0, "Vzz_axis": "along c (towards a neighbouring P)", "isotope": "23Na", "quadrupole_coupling_size_MHz": 0.488, "highest_NQR_line_MHz": 0.244}, "Ag": {"Vzz_1e21_V_per_m2": -19.5, "asymmetry": 0.07}, "P": {"Vzz_1e21_V_per_m2": 0.42, "asymmetry": 0.0}}}, "ground_state": {"method": "r²SCAN", "program": "dft", "energy_above_hull_meV_per_atom": 0, "magnetic_order": "none"}, "notes_on_the_results": {"notes": ["The remaining notes are on the crystal's structure and ground state.", "At its size, the gap in r²SCAN is typically 20 to 40% too narrow, by our tests, and can be under half the real one."]}, "run_times": {"this_property": ["r²SCAN single point with electric field gradients (8 atoms, 245 k-points): 15 s on 4 vCPUs (Intel Xeon)."]}}